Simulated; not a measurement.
{"formula": "LuCuO2", "space_group": "P6_3/mmc", "property": "Seebeck coefficient against doping and temperature", "of": {"carriers": "holes"}, "method": {"name": "Boltzmann equation at a constant relaxation time, on HSE06's bands with spin–orbit coupling, as our own script fitted them to its levels and r²SCAN's", "program": "Our DFT code and BoltzTraP2 26.3.1", "known_error": "In our only tests with gaps over 1 eV in r²SCAN, on three oxides and TiCoSb, whose gaps reach 2.2 eV, it fell short of all 14 measured coefficients, typically by a third. Our checks add no k-points between the lines that a note describes, so a value can occasionally be off by several times what they show, above all where many bands cross near an edge, as in a supercell."}, "notes": ["Each mass is that of one parabolic band with as many holes and the same conductivity or Seebeck coefficient.", "The values without an axis are for grains of all orientations side by side.", "While one sign of carrier conducts, the coefficient depends on how the relaxation time changes with energy, and not on its length. The second set of values has scattering in proportion to the density of states, which in doped crystals missed measurements by more, nearly always falling short, and sometimes had the wrong sign.", "Doping only moves the Fermi level in the static crystal's bands, which is crude at 10²¹ per cm³. Phonon drag and polarons are left out, and whether the crystal can be so doped or so heated isn't calculated.", "The remaining notes are on the crystal's structure and ground state.", "r²SCAN binds monovalent Cu in oxides too weakly against divalent Cu and the metal, by about 0.1 eV for each Cu atom in our test against measurement. So it makes Cu₂O unstable against CuO and Cu, though the real one is stable.", "r²SCAN puts Cu's and Ag's filled d levels too high, so such a compound's gap is typically 0.8 to 1.5 eV too narrow, and can close."], "caution": "Some of these results are doubtful; see the notes after them.", "values": {"net_doping_per_cm3": [1e+18, 1e+19, 1e+20, 1e+21], "seebeck_coefficient_microvolt_per_K": {"300 K": [775, 576, 378, 183], "600 K": [837, 639, 440, 242], "900 K": [868, 670, 471, 272]}, "seebeck_coefficient_with_scattering_by_density_of_states_microvolt_per_K": {"300 K": [761, 562, 365, 172], "600 K": [845, 647, 449, 255], "900 K": [898, 699, 501, 305]}, "seebeck_coefficient_by_axis_microvolt_per_K": {"a": {"300 K": [774, 575, 377, 181], "600 K": [836, 637, 439, 241], "900 K": [867, 669, 470, 272]}, "c": {"300 K": [null, null, null, null], "600 K": [null, null, null, null], "900 K": [884, 686, 487, 286]}}, "conductivity_over_relaxation_time_1e18_per_ohm_m_s": {"300 K": [0.0098, 0.098, 0.99, 10], "600 K": [0.01, 0.1, 1.0, 10], "900 K": [0.011, 0.11, 1.1, 11]}, "conductivity_over_relaxation_time_by_axis_1e18_per_ohm_m_s": {"a": {"300 K": [0.014, 0.14, 1.4, 14], "600 K": [0.015, 0.15, 1.5, 15], "900 K": [0.015, 0.15, 1.5, 15]}, "c": {"300 K": [null, null, null, null], "600 K": [null, null, null, null], "900 K": [0.0018, 0.018, 0.18, 1.8]}}, "fermi_level_below_the_valence_band_top_eV": {"300 K": [-0.17, -0.11, -0.05, 0.02], "600 K": [-0.39, -0.27, -0.15, -0.02], "900 K": [-0.62, -0.44, -0.26, -0.07]}, "conductivity_mass_in_electron_masses": {"300 K": [2.9, 2.9, 2.9, 2.8], "600 K": [2.7, 2.7, 2.7, 2.7], "900 K": [2.7, 2.7, 2.7, 2.6]}, "seebeck_mass_in_electron_masses": {"300 K": [8.8, 8.8, 8.8, 8.3], "600 K": [7.2, 7.1, 7.1, 6.8], "900 K": [6.1, 6.1, 6.0, 5.9]}, "highest_power_factor_over_relaxation_time_1e10_W_per_m_K2_s": {"300 K": 34, "600 K": 61, "900 K": 79}, "doping_at_that_power_factor_per_cm3": {"300 K": 1e+21, "600 K": 1e+21, "900 K": 1e+21}, "seebeck_coefficient_at_that_power_factor_microvolt_per_K": {"300 K": 183, "600 K": 242, "900 K": 272}, "gap_of_these_bands_eV": 3.89}, "structure": {"cell": {"a": 3.427, "c": 11.379}, "sites": [["Lu", "2a", 0, 0, 0], ["Cu", "2c", "1/3", "2/3", 0.25], ["O", "4f", "1/3", "2/3", 0.0905]], "relaxed_in": "r²SCAN", "starting_structure": "a calculated one from the Alexandria database"}, "ground_state": {"method": "r²SCAN", "program": "our DFT code", "energy_above_hull_meV_per_atom": 31, "magnetic_order": "none"}, "notes_on_the_results": {"notes": ["The bands are r²SCAN's, corrected by a fit to HSE06's own levels at 52 k-points. Near the edges the fit misses a point that is left out of it by about 7 meV, on average.", "The bands have a gap of 3.89 eV, against a gap of 2.74 eV in r²SCAN with spin–orbit coupling.", "Within 0.3 eV of their top, the valence bands have maxima at H (2 valleys, shared by 2 bands). Valleys with a barrier of under 15 meV between them count as one. Where two bands cross, the interpolation can make the crossing look like a valley.", "The sums count the calculated bands' states within 1.2 eV of the band edges, with BoltzTraP2's limit on the Fermi function's argument (fd._FD_XMAX) set to 60. For the second set, our script finds the mean squared velocity at each energy in bins of 0.005 meV, on up to eight randomly shifted k-meshes.", "BoltzTraP2 interpolated the bands from 297 k-points that symmetry leaves distinct, and misses further points near the edges by about 1 meV. The crystal's lattice planes lie up to 11.4 Å apart, so each k-point near a band edge was put on a line of 16 across the zone, at right angles to those planes. As a check, the sums were repeated with lines of half as many, and with a Fourier series that is smoother from one line to the next, each time with other random shifts. That changes the given tables of Seebeck coefficients and conductivities by 5% or less, with a coefficient's size taken as at least 86 μV/K and at most 500. Any that it changes by over 5%, or doesn't give, is null, as is an axis's coefficient wherever its conductivity is. So is any mass or power factor that rests on one, or itself changes by over 10%, or whose best doping isn't settled.", "The highest power factor is sought among the dopings of 10¹⁷ to 10²¹ per cm³ that give the coefficient the carriers' own sign, and leave the Fermi level within 0.5 eV of the gap. At 300, 600 and 900 K it is still rising at one of those limits.", "The remaining notes are on the crystal's structure and ground state.", "An estimate puts this formula's other structure higher. It rests on a stored DFT result in VASP's r²SCAN, shifted by a fit to the scale of our DFT code's r²SCAN. Only the shift depends on a structure that a learned potential relaxed."]}, "run_times": {"this_property": ["Our DFT code, r²SCAN+SOC single point with band energies, 4 runs (8 atoms, 98 k-points): from 14 s (bands at 48 k-points) to 70 s (bands at 80 k-points) on 16 vCPUs, summing to 2.8 min.", "Our DFT code, r²SCAN+SOC single point with band energies, 2 runs (8 atoms, 98 k-points): 20 s (bands at 10 k-points) and 26 s (bands at 21 k-points) on 4 vCPUs (AMD EPYC).", "Gaussian-process model of a hybrid's correction to the bands, 4 runs: 1 to 2 s each on 4 vCPUs (Intel Xeon), summing to 6 s.", "Our DFT code, HSE06+SOC single point with band energies, 3 runs (8 atoms, 50 k-points, light settings): from 61 s (bands at 12 k-points) to 76 s (bands at 18 k-points) on 16 vCPUs (AMD EPYC), summing to 3.5 min.", "BoltzTraP2, band interpolation and Boltzmann transport, 3 runs (8 atoms, 7 bands): from 14 s (165 irreducible k-points) to 19 s (297 irreducible k-points) on 4 vCPUs (AMD EPYC), summing to 51 s.", "BoltzTraP2, band interpolation and search for valleys (8 atoms, 7 bands, 142 irreducible k-points): 3 s on 4 vCPUs (AMD EPYC).", "Together these used 1.8 vCPU-hours."]}}